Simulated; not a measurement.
{"formula": "FrAlTe2", "space_group": "C2/c", "property": "electric field gradients and quadrupole couplings", "method": {"name": "r²SCAN+rVV10", "program": "dft", "known_error": "In our tests on 74 crystals, 83 quadrupole couplings of various elements lay typically 10% from the measured ones, and within 25% four times in five, though small ones can be far off."}, "notes": ["The gradients are for atoms at rest. Vzz is the tensor's principal value of largest size. A coupling is the size of eQVzz/h, for the isotope's tabulated quadrupole moment Q (Stone, IAEA, INDC(NDS)-0833, 2021).", "Spin–orbit coupling is left out, which can move the gradients at and beside Te. In our tests it moved some heavy elements' by next to nothing, and Bi's in Bi₂Se₃ by over half.", "We haven't compared a gradient at Fr with measurement, so the known error doesn't cover it.", "The remaining notes are on the crystal's structure and ground state.", "Nearly all the compounds of Fr from which the hull is built are copies of like elements' compounds, so a missing competing phase is likelier than usual.", "The gap in r²SCAN+rVV10 is typically 20 to 30% too narrow, by our tests."], "values": {"sites": {"Fr": {"Vzz_1e21_V_per_m2": 9.91, "asymmetry": 0.49}, "Al": {"Vzz_1e21_V_per_m2": 0.197, "asymmetry": 0.01, "Vzz_axis": "at 40° to its shortest bond (to Te)", "isotope": "27Al", "quadrupole_coupling_size_MHz": 0.699, "highest_NQR_line_MHz": 0.21}, "Te": {"Vzz_1e21_V_per_m2": -26.3, "asymmetry": 0.23}}}, "structure": {"cell": {"a": 8.14, "b": 13.473, "c": 6.577, "beta": 114.07}, "sites": [["Fr", "4e", 0, 0.1369, 0.25], ["Al", "4e", 0, 0.5023, 0.25], ["Te", "8f", 0.1892, 0.3897, 0.0996]], "relaxed_in": "r²SCAN+rVV10", "starting_structure": "a guess, made by putting other elements into another crystal's structure, with its cell estimated from like compounds, by learned potentials and a fit to DFT's volumes"}, "ground_state": {"method": "r²SCAN+rVV10", "program": "dft", "energy_above_hull_meV_per_atom": 0, "magnetic_order": "none"}, "notes_on_the_results": {"notes": ["By Löwdin's projections, Al's p orbital along the axis of Vzz holds 0.63 electrons, and the two across it 0.62 each on average. These counts move charge from anions to cations, so they compare only between sites with like neighbours, and to about 0.03 electron. In our tests an imbalance of under 0.2 electron followed the gradient poorly."]}, "run_times": {"this_property": ["r²SCAN+rVV10 single point with electric field gradients (8 atoms, 120 k-points): 22 s on 4 vCPUs (AMD EPYC).", "r²SCAN+rVV10 single point (8 atoms, 120 k-points): 28 s on 4 vCPUs (AMD EPYC).", "Together these used 3.3 vCPU-minutes."]}}